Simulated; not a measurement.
{"formula": "TlYZnS3", "space_group": "Cmcm", "property": "spin–orbit splittings at the band edges", "method": {"name": "r²SCAN with spin–orbit coupling", "program": "dft", "known_error": "In our tests on 11 semiconductors with no atom heavier than tellurium, r²SCAN's split-off energies were typically 5% under the measured ones (in Carrier and Wei, arXiv:cond-mat/0403409), while its gaps are usually too narrow, and its spin splittings have had only one test against measurement (Sakano et al., arXiv:1205.3005)."}, "notes": ["The bands, and so the gap, were made self-consistent with spin–orbit coupling, with no atom moved.", "The crystal has an inversion, which with time reversal keeps every level twofold, so no band's spins are split.", "Coordinates of k are in the reciprocal axes of the conventional cell.", "The remaining notes are on the crystal's structure and ground state.", "The gap in r²SCAN is typically 20 to 30% too narrow, by our tests.", "With spin–orbit coupling a gap in r²SCAN is usually too narrow, so it needn't be nearer the real one than the gap without."], "structure": {"cell": {"a": 3.965, "b": 14.213, "c": 10.562}, "sites": [["Tl", "4c", 0, 0.2535, 0.25], ["Y", "4a", 0, 0, 0], ["Zn", "4c", 0, 0.5385, 0.25], ["S", "4c", 0, 0.9406, 0.25], ["S", "8f", 0, 0.3762, 0.5649]], "relaxed_in": "r²SCAN", "starting_structure": "a calculated one from the Open Quantum Materials Database"}, "values": {"r²SCAN_gap_without_the_coupling_eV": 2.75, "r²SCAN_gap_with_the_coupling_eV": 2.5, "valence_top_at": "zone-boundary point k = (0, 1, 0)", "conduction_bottom_at": "near k = (0.44, 1, 0.5)", "valence_spin_splitting_meV": 0, "valence_spin_splitting_coefficient_α_eV_Å": 0, "conduction_spin_splitting_meV": 0, "conduction_spin_splitting_coefficient_α_eV_Å": 0}, "ground_state": {"method": "r²SCAN", "program": "dft", "energy_above_hull_meV_per_atom": 47, "magnetic_order": "none"}, "notes_on_the_results": {"notes": ["Without the coupling, neither edge is a threefold level that lies clear of the other bands, so no split-off energy is given."]}, "run_times": {"this_property": ["r²SCAN+SOC single point with band energies (12 atoms, 48 k-points, with a search for the band edges over many further k-points): 9 s on 16 vCPUs (Intel Xeon)."]}}